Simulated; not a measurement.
{"formula": "La6Mg23Sb", "space_group": "Fm-3m", "property": "surface energy and work function", "of": {"face": "(1 0 0)", "terminations": ["4 Mg, with La at 0.66 Å beneath it as cut", "4 Mg, with La4Mg3Sb at 1.82 Å beneath it as cut"]}, "method": {"name": "r²SCAN on a slab", "program": "dft", "known_error": "In our r²SCAN tests, work functions were 0.2 eV too low on average and up to 0.7 (37 faces of 16 crystals), and five elements' mean surface energies within 21% of measurement; compounds' are untested."}, "notes": ["The surface stress is rough: in our test on one face of a metal, it went from 0.8 to 1.9 N/m with the mesh and the thickness.", "The cut breaks 22.2 Mg–Mg (3.01 to 3.19 Å), 14.8 La–Mg (3.48 to 3.71 Å) and 0.9 La–Sb (3.19 Å) bonds per nm², for the two new faces together.", "The slab's two sides differ, so its energy and stress are their means, and any pair of numbers is in the order of the terminations.", "The slab is bare and stoichiometric. A learned potential (PET-OMat) chose its cut and starting positions, from which r²SCAN relaxed it, with its middle held. A reconstruction may have been missed, and no other thickness was tried.", "The values leave out spin–orbit coupling."], "values": {"mean_surface_energy_J_per_m2": 0.92, "work_function_eV": [3.49, 3.71], "mean_tensile_surface_stress_averaged_over_directions_N_per_m": 0.2, "outer_atoms_move_out_from_slab_middle_A": [{"Mg": -0.18}, {"Mg": -0.22}]}, "structure": {"cell": {"a": 14.712}, "sites": [["La", "24e", 0.2832, 0, 0], ["Mg", "4a", 0, 0, 0], ["Mg", "24d", 0, 0.25, 0.25], ["Mg", "32f", 0.1239, 0.1239, 0.1239], ["Mg", "32f", 0.328, 0.328, 0.328], ["Sb", "4b", 0.5, 0.5, 0.5]], "relaxed_in": "r²SCAN", "starting_structure": "a measured one from the Crystallography Open Database", "slab": {"atoms": 60, "thickness_A": 14.7, "surface_cell": {"a": 10.4, "b": 10.4, "gamma": 90.0}}}, "ground_state": {"method": "r²SCAN", "program": "dft", "energy_above_hull_meV_per_atom": 0, "magnetic_order": "none"}, "notes_on_the_results": {"notes": ["Another cut of this face gives 0.85 J/m², as the mean of its two sides."]}, "run_times": {"this_property": ["The learned potential PET-OMat, first guess at the structure, which DFT may not use (30 atoms): 7 s on 4 vCPUs (AMD EPYC).", "The learned potential PET-OMat, screening and relaxations of candidate slabs, 4 runs: from 41 s (at most 112 atoms, 1 face) to 2.4 min (at most 192 atoms, 4 faces) on 16 vCPUs, summing to 5.2 min.", "r²SCAN relaxation in a fixed cell, 6 runs (60 atoms, cell with vacuum): from 44 s (16 k-points, 5 steps) to 4.0 min (12 k-points, 5 steps) on 16 vCPUs, summing to 12 min.", "r²SCAN single point, 9 runs: from 71 s (60 atoms, 36 k-points, cell with vacuum) to 3.9 min (30 atoms, 312 k-points) on 16 vCPUs (Intel Xeon), summing to 23 min.", "Together these used 11 vCPU-hours.", "These runs were for 6 cuts of its faces together."]}}